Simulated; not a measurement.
{"formula": "Pt2Ge", "space_group": "P-62m", "property": "thermal expansion", "method": {"name": "harmonic phonons by finite displacements in r²SCAN", "program": "Our DFT code for the forces and phonopy 4.13 for the interpolation, with our own scripts for the force constants and sums", "known_error": "In our tests of r²SCAN, 11 of 136 crystals with a measured structure had an imaginary mode, and in 7 crystals whose lowest mode was at 20i to 73i cm⁻¹, VASP's lay within 9 cm⁻¹ of it."}, "notes": ["The electrons are smeared by 0.15 eV, which weakens any anomaly that comes from the Fermi surface.", "In a metal an imaginary mode can depend on the functional: in our test on a compound without moments, one of about 70i cm⁻¹ in r²SCAN was a real 75 in PBEsol.", "The k-points can move a metal's low modes far: in our tests a denser mesh raised one by half in one metal, and made a large imaginary one real in another.", "The values leave out spin–orbit coupling.", "The remaining notes are on the crystal's structure and ground state.", "A real form can lie above another if it is made at high pressure or temperature. DFT can also misrank two forms, as r²SCAN puts rutile above anatase, and hcp Co above bcc."], "structure": {"cell": {"a": 6.724, "c": 3.558}, "sites": [["Pt", "3f", 0.3782, 0, 0], ["Pt", "3g", 0.7171, 0, 0.5], ["Ge", "1a", 0, 0, 0], ["Ge", "2d", "1/3", "2/3", 0.5]], "relaxed_in": "r²SCAN", "starting_structure": "a calculated one from the Materials Project"}, "values": {"mean_linear_expansion_at_300_K_1e-6_per_K": null}, "ground_state": {"method": "r²SCAN", "program": "our DFT code", "energy_above_hull_meV_per_atom": 69, "magnetic_order": "none"}, "notes_on_the_results": {"notes": ["No expansion was calculated, since the quasi-harmonic approximation needs every phonon to be real.", "There are imaginary modes at 2 of the 4 wavevectors that were calculated. The lowest calculated mode is 25i cm⁻¹ at Γ. It has 88% of its kinetic energy on Ge and 12% on Pt, and moves the atoms mostly along c. Ge moves furthest. So the crystal, as calculated, would probably distort at 0 K, unless zero-point motion prevents it. Heat can make such a structure stable, which harmonic phonons can't show.", "The remaining notes are on the crystal's structure and ground state.", "The crystal lies 69 meV per atom above another structure of this formula, one built by analogy with a form of Pt₂Si, in space group I4/mmm."]}, "run_times": {"this_property": ["Our DFT code, r²SCAN single point, 2 runs (9 atoms): 33 s (576 k-points) and 57 s (1,600 k-points) on 4 vCPUs (Intel Xeon).", "Our DFT code, r²SCAN single point, 45 runs: from 19 s (9 atoms, 576 k-points) to 2.8 min (18 atoms, 800 k-points) on 16 vCPUs, summing to 52 min.", "phonopy, phonon spectrum and thermal properties from given force constants (9 atoms): 1 s on 4 vCPUs (Intel Xeon).", "phonopy, phonon density of states from given force constants (9 atoms): 2 s on 4 vCPUs (AMD EPYC).", "Together these used 14 vCPU-hours."]}}